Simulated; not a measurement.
{"formula": "RbMgAsI6", "space_group": "P312", "property": "point defect", "of": {"defect": "Mg vacancy"}, "method": {"name": "r²SCAN+rVV10 supercell at one k-point, searched from several starting structures in PBEsol, corrected for its size, and set against HSE06's band edges", "program": "VASP 6.6.1, with our DFT code for the band edges and the permittivity, and pydefect 0.10.1 for the correction"}, "notes": ["Charges from +2 to −2 were calculated, in a supercell of 54 atoms whose images lie 12.9 Å apart. There, at one mean-value k-point, away from Γ, VASP relaxed 28 defect structures with PBEsol, and then, with r²SCAN+rVV10, the best at each charge that the defect held. A relaxation stops, often at its first step in the second functional, once it is predicted to gain under 4 meV more in the first or 8 meV in the second, and that gain is counted. One that runs out of steps may have up to 50 meV left. The size correction (after Kumagai and Oba) uses a static permittivity of 5.6 to 13.1 by axis.", "Only the nearest neighbours are listed, so longer bonds may be left out.", "The remaining notes are on the crystal's structure and ground state.", "The gap of a halide in r²SCAN+rVV10 is typically 25 to 35% too narrow, by our tests.", "With spin–orbit coupling a gap in r²SCAN+rVV10 is usually too narrow, so it needn't be nearer the real one than the gap without."], "caution": "Some of these results are doubtful; see the notes after them.", "structure": {"cell": {"a": 7.432, "c": 7.933}, "sites": [["Rb", "1a", 0, 0, 0], ["Mg", "1d", "1/3", "2/3", 0.5], ["As", "1f", "2/3", "1/3", 0.5], ["I", "6l", 0.3695, 0.003, 0.7104]], "relaxed_in": "r²SCAN+rVV10", "starting_structure": "a calculated one from the Alexandria database"}, "values": {"stable_charges": null, "transition_levels": null, "formation_energy_with_fermi_level_at_valence_band_top_eV": null, "formation_energy_with_fermi_level_in_mid_gap_eV": null}, "ground_state": {"method": "r²SCAN+rVV10", "program": "our DFT code", "energy_above_hull_meV_per_atom": 56, "magnetic_order": "none"}, "notes_on_the_results": {"notes": ["The band edges are HSE06's, by our DFT code, 3.2 eV apart. Aligned by the mean electrostatic potential, HSE06's valence-band top lies 0.28 eV below r²SCAN+rVV10's, and its conduction-band bottom 0.22 eV above r²SCAN+rVV10's, whose gap is 2.71 eV with the supercell's settings. These values leave out spin–orbit coupling, which narrows the ground state's gap by 0.27 eV. Unless it is said below, a deep level stays put while those edges move, so its depth changes by that edge's shift.", "The defect's levels aren't settled, since at a charge of +2 and 0 the whole cell rearranged. Started from the same rearrangement, the perfect supercell gains nothing that matters in PBEsol, so the rearrangement is the defect's own, and reaches too far for this cell.", "The study goes on without counting those runs of the defect, so none of the numbers below is settled. That leaves no calculated state at a charge of 0, though one there may be stable. It may lie far lower, so any formation energy below may be far too high, and any charge beyond those that were calculated is a guess. As the Fermi level rises through the gap, the defect's charge goes from +2 to +1, then −1, then −2. (+2/+1) lies 0.47 eV above the valence-band top and 2.75 eV below the conduction-band bottom. (+1/−1) isn't settled: at a charge of 0, a state that holds its hole may be missing. Whatever that state's energy, the charges +1 and −1 cross 0.96 eV above the valence-band top and 2.26 eV below the conduction-band bottom, so the acceptor level is at least that deep. The charge of +1 may not be stable at all, since the state at a charge of 0 may lie lower. (−1/−2) lies 1.40 eV above the valence-band top and 1.82 eV below the conduction-band bottom.", "At a charge of −2, its 6 nearest I (at first 2.90 Å away) move by under 0.05 Å on average. At a charge of −1, with one unpaired electron and 70% of the atoms' spin on two I, one I atom nearby moves 2.6 Å, and then has 3 I at 3.28 to 3.74 Å and 2 Rb at 3.57 Å, while one other I atom moves 1.6 Å. At a charge of +1, with one unpaired electron and 71% of the atoms' spin on two I, one I atom nearby moves 2.9 Å, and then has 2 I at 2.88 to 3.33 Å, while 3 other I atoms move 1.5 to 1.6 Å, and 5 atoms have between them formed 4 I–I bonds of 2.88 to 3.33 Å. At a charge of +2, one I atom nearby moves 2.4 Å, and then has 2 I at 2.87 to 3.13 Å, and 5 atoms have between them formed 4 I–I bonds of 2.86 to 3.13 Å.", "Formation energy, not settled: 0.72 eV with the Fermi level in mid-gap (0.16 eV at the valence-band top and −2.50 eV at the conduction-band bottom), with a chemical potential, counted from the element at 0 K, of −3.14 eV for Mg, in equilibrium with elemental As, solid AsI₃ from the Materials Project and solid MgI₂ from the Materials Project. By these energies the crystal can't form from I₂ at 1000 K and 1 bar (−1.06 eV for I), so, of the growths that its competing phases allow, the one that needs the least of that gas is taken, whether or not it is the best. Where the energy is below zero, the defect would form until it had moved the Fermi level. These energies put the crystal 56 meV per atom above its competing phases of other formulas, so it is taken as level with them, which narrows the chemical potentials' range or fixes them.", "At a charge of −1 the defect can capture an electron from the conduction-band bottom, which frees 1.82 eV. Its luminescence isn't settled, since its levels aren't, so these numbers are only for information. The atoms then rearrange, by 43.4 amu^½ Å in mass-weighted distance, and give 0.42 eV to phonons, so the emission peaks at 1.40 eV. An atom moves by 1.5 Å or more, so that distance is too long if a like site lies nearer. By the forces that set off that motion, the phonons' mean energy is 11 meV, and so the Huang–Rhys factor is 38. That makes the band 0.16 eV wide at half its height in the cold, and 0.35 eV at 300 K. The two states' parabolas cross 1.2 eV up, which is the classical barrier to capture without light. Any error in HSE06's gap passes into these energies.", "At a charge of +2, 0 and −2 at least one starting structure didn't settle, or rearranged the whole cell, and is left out. At a charge of 0 or above, the vacancy's holes can bond the anions around it in many ways. So further starting structures brought those anions together, or moved one towards the empty site. The most promising new structures, if any, were also relaxed in r²SCAN+rVV10, and count where it finds them clearly lower. A still lower one isn't ruled out. Not every starting structure settled in the search for a distortion that traps a hole at a charge of −2, so a lower state at a charge of −1 may have been missed.", "These further numbers aren't settled. States at a charge of +2 and 0 aren't counted, since the whole cell rearranged. If they are counted, then by r²SCAN+rVV10's own states, at +2, +1, 0, −1 and −2, (+2/0) lies 0.39 eV above the valence-band top, (0/−2) lies 1.58 eV below the conduction-band bottom and the metastable (0/−1) lies 1.35 eV below the conduction-band bottom. The formation energy in mid-gap is then 0.67 eV, under the conditions of growth that favour the defect most. At a charge of −1 the search for a trapped hole found one that is bound by 1.91 eV, but without the hole that structure relaxes in PBEsol to 0.13 eV below the counted one at −2. The distortion that traps the hole costs 0.78 eV, so that its light would peak at 0.53 eV."], "on_the_method": {"known_error": "This sort of defect wasn't checked systematically, but donors' levels deeper than 0.1 eV were 0.4 eV from measured ones on average, and anion vacancies' 0.6 eV; formation energies were 0.5 eV off for Schottky and Frenkel pairs, nearly all in halides, and a like calculation of neutral oxygen vacancies was 0.8 eV off."}}, "run_times": {"this_property": ["Our DFT code, r²SCAN single point, 2 runs (9 atoms): 11 s (3×3×3 k-mesh) and 23 s (5×5×5 k-mesh) on 4 vCPUs (Intel Xeon).", "Our DFT code, r²SCAN single point with band energies, 4 runs (9 atoms): from 13 s (4×4×4 k-mesh, bands at 4 k-points) to 30 s (3×3×3 k-mesh, bands at 36 k-points) on 4 vCPUs (Intel Xeon), summing to 1.7 min.", "Our DFT code, HSE06 single point with band energies (9 atoms, 3×3×3 k-mesh, bands at 4 k-points): 74 s on 16 vCPUs (Intel Xeon).", "Our DFT code, r²SCAN DFPT Γ-point phonons, permittivity and Born charges with their ground state (9 atoms, 4×4×4 k-mesh, further k-points of its own for the field's response): 75 s on 16 vCPUs (Intel Xeon).", "pydefect, finite-size charge corrections, 39 runs: 2 to 8 s each on 4 vCPUs, summing to 1.8 min.", "Its runs, timed or not, include those on the perfect crystal, and any on an element, but not those behind its hull of competing phases."]}}